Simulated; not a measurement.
{"formula": "ZnFeO(PO4)", "space_group": "Cc", "property": "piezoelectric response", "method": {"name": "r²SCAN+U (U = 2.5 eV on Fe), from the Berry phases and stresses of strained cells, the Born charges and the vibrations at Γ, at 0 K, with those charges from Berry phases, and with the electronic permittivity in HSE06, in its magnetic order", "program": "dft", "known_error": "In our tests of r²SCAN on three crystals like wurtzite, d₃₃ was 2 to 20% from the measured one, and a soft crystal's coefficients, or those whose electrons' and atoms' parts largely cancel, can be much further off; none of those tests was on a magnet."}, "notes": ["Perturbation theory here doesn't take r²SCAN with spin, so the electronic permittivity, on which k² and g rest in part, is HSE06's. In our tests HSE06's electronic permittivity was 5% below the measured one in MnO, and 7 to 25% below PBEsol+U's in four oxides.", "The coefficients are the independent ones of one domain, in Voigt's notation, with x along a and y in the plane of a and b. e is for a held strain, and d for a free crystal. Both change sign in the inverted crystal.", "The remaining notes are on the crystal's structure and ground state.", "In our tests on oxides, the gap in r²SCAN with a U missed measured ones by 0.5 eV on average, and was about as often too wide as too narrow.", "r²SCAN+U can choose the wrong magnetic order, or give one to a crystal that really has none."], "structure": {"cell": {"a": 7.364, "b": 8.032, "c": 7.07, "beta": 117.69}, "sites": [["Zn", "4a", 0, 0.188, 0], ["Fe", "4a", 0.002, 0.495, 0.2713], ["P", "4a", 0.0026, 0.1402, 0.5211], ["O", "4a", 0.0026, 0.4178, 0.0199], ["O", "4a", 0.0228, 0.2494, 0.355], ["O", "4a", 0.1828, 0.0135, 0.6231], ["O", "4a", 0.3208, 0.4847, 0.9152], ["O", "4a", 0.4831, 0.2532, 0.1912]], "relaxed_in": "r²SCAN+U (U = 2.5 eV on Fe)", "starting_structure": "a calculated one from the Alexandria database"}, "values": {"largest_longitudinal_e_C_per_m2": 2.63, "largest_longitudinal_d_pC_per_N": 18.1, "largest_shear_d_pC_per_N": 18.4, "size_of_hydrostatic_d_pC_per_N": 10.6, "largest_longitudinal_g_mV_m_per_N": 70.1, "largest_thickness_coupling_k2_percent": 14.6, "largest_shear_thickness_coupling_k2_percent": 9.7, "largest_clamped_film_e31f_C_per_m2": 1.24, "largest_harvesting_figure_GPa": 10.9, "e_C_per_m2": {"e11": 0.26, "e12": 0.27, "e13": 0.71, "e15": -0.38, "e24": 0.13, "e26": -0.08, "e31": -0.52, "e32": -0.51, "e33": -1.98, "e35": 0.98}, "d_pC_per_N": {"d11": 1.2, "d12": -1.5, "d13": 4.2, "d15": -6.2, "d24": 1.9, "d26": -1.3, "d31": -1.2, "d32": 4.8, "d33": -13.4, "d35": 15.3}, "elastic_constants_GPa": {"C11": 157, "C12": 88.7, "C13": 81.7, "C22": 319, "C23": 122, "C33": 169, "C44": 58.5, "C55": 61.2, "C66": 43.8, "C15": 22.8, "C25": -19.3, "C35": -12.4, "C46": -12.8}}, "ground_state": {"method": "r²SCAN+U", "program": "dft", "energy_above_hull_meV_per_atom": 38, "magnetic_order": "antiferromagnetic"}, "notes_on_the_results": {"notes": ["The longitudinal e is largest in size along (x, y, z) = (−0.42, 0.00, 0.91), at −2.63 C/m². Of that, +0.07 comes from the electrons with the atoms held, and −2.70 from the atoms' shifts, to which the vibration at 56 cm⁻¹ (63% Zn, 22% Fe and 11% O, by kinetic energy) gives −2.27.", "A plate's most nearly longitudinal thickness vibration has a coupling k² of up to 14.6%, with the plate's normal along c, which is (x, y, z) = (−0.46, 0.00, 0.89). Along it, the static permittivity with the cell held is 24.0, and the stiffness against stretching is 188 GPa. A shear thickness vibration's k² is up to 9.7%, with the normal along (x, y, z) = (−0.32, 0.58, 0.75). Its motion is along (x, y, z) = (0.31, 0.73, −0.61), with an e of 1.01 C/m² in size and a stiffness at zero field of 56.5 GPa. The static permittivity along that normal is 19.0.", "In a film that its substrate holds in the plane, the transverse coefficient e₃₁,f, which is the charge on its faces for a stretch in the plane, is up to 1.24 C/m² in size, with the film's normal along (x, y, z) = (−0.41, 0.00, 0.91). With that normal, e₃₁,f is +1.24 C/m² for a stretch along (x, y, z) = (0.00, 1.00, 0.00), against +0.64 for one across that. Of the +1.24, −0.11 comes from the electrons with the atoms held, and +1.35 from the atoms' shifts, to which the vibration at 56 cm⁻¹ (63% Zn, 22% Fe and 11% O, by kinetic energy) gives +0.83. The harvesting figure e₃₁,f²/ε is up to 10.9 GPa, with the normal along (x, y, z) = (−0.13, 0.86, 0.50), where e₃₁,f is 1.13 C/m² in size and the film's relative permittivity is 13.3.", "In size, the largest longitudinal d is 18.1 pC/N, along (x, y, z) = (−0.41, 0.00, 0.91). The largest voltage coefficient g of a plate with electrodes on its faces, which is d over the free crystal's permittivity, both along its normal, is 70.1 mV m/N, along c, which is (x, y, z) = (−0.46, 0.00, 0.89). The largest shear coefficient of any cut is 18.4 pC/N in size, with the field along (x, y, z) = (−0.20, 0.54, 0.82), and the shear in a plane that contains the field. The hydrostatic coefficient, which is the polarisation that an equal pressure on all sides gives, is 10.6 pC/N in size.", "For comparison, the crystal was relaxed again and calculated wholly in PBEsol, with a U of 3.5 eV on Fe. Its volume there is 0.2% larger. Its gap on the k-mesh is then 1.94 eV. That gives a largest longitudinal e of 2.35 C/m² and d of 18.4 pC/N. That relaxation, and any run in PBEsol with phonons or Berry phases, count in this record's times, but not in its values."]}, "run_times": {"this_property": ["r²SCAN+U finite-difference Γ-point phonons with their ground state (32 atoms, 48 k-points, spin-polarised): 11 min on 16 vCPUs (AMD EPYC).", "r²SCAN+U single point with Berry-phase polarisation, 58 runs (32 atoms, spin-polarised): from 10 s (48 k-points) to 2.7 min (4×4×4 k-mesh) on 16 vCPUs, summing to 51 min.", "HSE06 single point (32 atoms, 16 k-points, spin-polarised): 84 s on 16 vCPUs (Intel Xeon).", "HSE06 DFPT permittivity and Born charges with their ground state (32 atoms, 16 k-points, further k-points of its own for the field's response, spin-polarised): 12 min on 32 vCPUs (Intel Xeon).", "PBEsol+U single point (32 atoms, 36 k-points, spin-polarised): 68 s on 4 vCPUs (Intel Xeon).", "PBEsol+U single point (32 atoms, 120 k-points, spin-polarised): 57 s on 16 vCPUs (Intel Xeon).", "PBEsol+U relaxation (32 atoms, 36 k-points, spin-polarised, 8 steps): 31 s on 16 vCPUs (Intel Xeon).", "PBEsol+U single point with band energies, 2 runs (32 atoms, 120 k-points, spin-polarised): 24 s (bands at 23 k-points) and 84 s (bands at 75 k-points) on 16 vCPUs.", "PBEsol+U DFPT Γ-point phonons, permittivity and Born charges with their ground state (32 atoms, 48 k-points, further k-points of its own for the field's response, spin-polarised): 6.0 min on 16 vCPUs (Intel Xeon).", "PBEsol+U single point with Berry-phase polarisation, 9 runs (32 atoms, 100 k-points, spin-polarised): 18 to 62 s each on 16 vCPUs, summing to 4.6 min.", "Together these used 27 vCPU-hours."]}}